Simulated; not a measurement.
{"formula": "Sc4Ru2PtSn", "space_group": "R-3m", "property": "Mössbauer parameters", "of": {"nucleus": "99Ru"}, "method": {"name": "r²SCAN", "program": "dft", "known_error": "In our tests its isomer shifts missed 11 measured ones by 0.06 mm/s on average, of a range of 1.9."}, "notes": ["The parameters are for atoms at rest. Velocities are for the γ ray of 89.4 keV. The coupling is eQVzz, for the excited level's tabulated quadrupole moment Q of +231 mb (Stone, IAEA, INDC(NDS)-0833, 2021).", "The isomer shift is against Ru metal, from the density at the nucleus by a straight line that is fitted to the measured shifts of 11 sites. Four of those are complex ions, which we calculated in salts of our own choice. We haven't compared this nucleus's calculated couplings with measured ones.", "Spin–orbit coupling is left out, which can move the gradients at and beside Pt and Sn. In our tests it moved some heavy elements' by next to nothing, and Bi's in Bi₂Se₃ by over half."], "structure": {"cell": {"a": 4.651, "c": 22.965}, "sites": [["Sc", "6c", 0, 0, 0.1194], ["Sc", "6c", 0, 0, 0.3709], ["Ru", "6c", 0, 0, 0.2495], ["Pt", "3a", 0, 0, 0], ["Sn", "3b", 0, 0, 0.5]], "relaxed_in": "r²SCAN", "starting_structure": "a calculated one from the Alexandria database"}, "values": {"sites": {"Ru": {"isomer_shift_mm_per_s": -0.15, "quadrupole_coupling_mm_per_s": -0.06, "Vzz_1e21_V_per_m2": -0.75, "asymmetry": 0, "Vzz_axis": "along c (towards a neighbouring Sc)"}}}, "ground_state": {"method": "r²SCAN", "program": "dft", "energy_above_hull_meV_per_atom": 76, "magnetic_order": "none"}, "notes_on_the_results": {"notes": ["By Löwdin's projections, Ru's d orbitals hold 7.56 electrons, and dxy + dx²−y² − (dxz + dyz)/2 − dz² is 0.00, with z along the axis of Vzz. These counts move charge from anions to cations, so they compare only between sites with like neighbours, and to about 0.03 electron. A positive imbalance makes Vzz more positive, but uneven p orbitals, which aren't counted, often outweigh it."]}, "run_times": {"this_property": ["r²SCAN single point with electric field gradients (8 atoms, 2,916 k-points): 17 s on 16 vCPUs (Intel Xeon).", "r²SCAN single point with electric field gradients (8 atoms, 1,372 k-points): 26 s on 4 vCPUs (Intel Xeon).", "r²SCAN single point (8 atoms, 784 k-points): 15 s on 4 vCPUs (AMD EPYC).", "Together these used 7.3 vCPU-minutes."]}}